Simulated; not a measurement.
{"formula": "Sc4CuGa3", "space_group": "R-3m", "property": "orbital make-up of the electronic states", "method": {"name": "r²SCAN, with Löwdin's projections of the states", "program": "our DFT code", "known_error": "In our tests on 61 crystals, our DFT code and VASP agreed within 0.05 eV on a centre and 1 point on a share nine times in ten, but another choice of orbitals often changes a share by 10 to 60% of itself, and typically moves a centre by 0.1 eV, or by 0.3 for an early metal's d and 0.7 for a metal's p."}, "notes": ["Our DFT code projects the states on free atoms' orbitals, made orthogonal by Löwdin's method, and our own script averages over energy, so counts and shares are approximate.", "A shell's centre is the mean energy of the middle 80% of its filled states, over all its element's atoms, and its marks are the means around their 10% and 90% points. Its count includes its share of the bonds, so a formally empty shell has one too.", "Energies are from the Fermi level, and states are counted down to −12 eV, or −17 for Sc 3d, Ga 4s and Ga 4p. A shell may have gaps between its marks, so its centre is a mean and needn't be a level. Weight in a distant band can pull a mark far out, and the centre too.", "Densities of states are of both spins, and are converged to about 5%, except beside narrow peaks and in dips. Those at the Fermi level are averaged over about 0.1 eV, so beside a steep edge they take in its tail.", "The rest of the states lies in shells that aren't named, such as most elements' outer s, or in no orbital, as between the atoms. Most metals' empty p shells aren't projected on, so their neighbours' counts and shares take in part of that weight.", "The d shell of Sc is wide enough to take in part of the neighbours' states, so its weight in the filled states and at the Fermi level can be too high."], "values": {"filled_shells": {"Sc 3d": {"electrons_per_atom": 1.9, "centre_eV": -1.89, "lower_mark_eV": -5.3, "upper_mark_eV": -0.2}, "Cu 3d": {"electrons_per_atom": 9.7, "centre_eV": -3.17, "lower_mark_eV": -3.4, "upper_mark_eV": -2.5}, "Ga 4s": {"electrons_per_atom": 1.2, "centre_eV": -6.69, "lower_mark_eV": -8.3, "upper_mark_eV": -3.5}, "Ga 4p": {"electrons_per_atom": 2.6, "centre_eV": -2.46, "lower_mark_eV": -5.6, "upper_mark_eV": -0.8}}, "states_at_the_fermi_level_per_eV_per_atom": 0.68, "mean_states_per_eV_per_atom_in_ranges_from_the_fermi_level": {"−1.5 to 0 eV": 0.54, "−0.3 to 0 eV": 0.58, "0 to 0.3 eV": 0.63, "0 to 1.5 eV": 0.92}, "shares_at_the_fermi_level_percent": {"Sc 3d": 75, "Ga 4p": 14, "Cu 3d": 5, "Ga 4s": 1, "the rest": 5}, "states_at_the_fermi_level_per_eV_per_atom_of_its_element": {"Sc 3d": 1.02, "Cu 3d": 0.27, "Ga 4s": 0.019, "Ga 4p": 0.26}}, "structure": {"cell": {"a": 4.688, "c": 23.058}, "sites": [["Sc", "6c", 0, 0, 0.1235], ["Sc", "6c", 0, 0, 0.3738], ["Cu", "3a", 0, 0, 0], ["Ga", "3b", 0, 0, 0.5], ["Ga", "6c", 0, 0, 0.2525]], "relaxed_in": "r²SCAN", "starting_structure": "a calculated one from the Alexandria database"}, "ground_state": {"method": "r²SCAN", "program": "our DFT code", "energy_above_hull_meV_per_atom": 48, "magnetic_order": "none"}, "notes_on_the_results": {"notes": ["Within 1.5 eV of the Fermi level the density of states, per eV and atom and averaged over about 0.1 eV, is highest (1.42) at +1.05 eV. Within 1.5 eV of the Fermi level it is lowest (0.37) at +0.50 eV."]}, "run_times": {"this_property": ["Our DFT code, r²SCAN single point with density of states (8 atoms, 9×9×9 k-mesh, 17×17×17 k-mesh for the density of states): 27 s on 16 vCPUs (AMD EPYC)."]}}